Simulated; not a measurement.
{"formula": "Y2ScIn3Se6", "space_group": "C2/m", "property": "band gap under pressure", "method": {"name": "r²SCAN+rVV10, from cells of slightly less and more volume with the shape and atoms relaxed, at 0 K", "program": "dft", "known_error": "In our tests of r²SCAN on nine mostly stiff crystals without moments, the gap's dE/d ln V was on average 1.0 eV from the measured one and its dE/dP 7 meV per GPa, though a soft crystal's error per GPa can be many times that."}, "caution": "The crystal's structure or ground state is in some doubt; see the notes after the results.", "structure": {"cell": {"a": 7, "b": 12.108, "c": 7.991, "beta": 106.92}, "sites": [["Y", "4g", 0, 0.3336, 0], ["Sc", "2a", 0, 0, 0], ["In", "2d", 0, 0.5, 0.5], ["In", "4h", 0, 0.1699, 0.5], ["Se", "4i", 0.251, 0, 0.7898], ["Se", "8j", 0.2286, 0.1601, 0.2053]], "relaxed_in": "r²SCAN+rVV10", "starting_structure": "a calculated one from the Alexandria database"}, "values": {"gap_slope_with_pressure_meV_per_GPa": -132, "gap_slope_with_log_volume_eV": 5.83, "least_direct_gap_slope_with_log_volume_eV": 2.51, "hydrostatic_bulk_modulus_GPa": 44.2}, "ground_state": {"method": "r²SCAN+rVV10", "program": "dft", "energy_above_hull_meV_per_atom": 39, "band_gap_eV": 0.65, "magnetic_order": "none"}, "notes_on_the_results": {"notes": ["With 2% less and more volume (steps of 0.02 in ln V), and the shape and atoms relaxed, the pressure changes by +0.92 and −0.85 GPa, which is a bulk modulus of 44.2 GPa. Each 1% of volume changes a by 0.34%, b by 0.35% and c by 0.31%, and the angles too.", "The r²SCAN+rVV10 gap changes by −119 meV when squeezed and by +114 meV when stretched, so dE/d ln V is 5.83 eV and dE/dP is −131.9 meV per GPa.", "The least direct gap changes by −53 meV when squeezed and by +47 meV when stretched, so its dE/d ln V is 2.51 eV and its dE/dP is −56.9 meV per GPa.", "The remaining notes are on the crystal's structure and ground state.", "At its size, the gap in r²SCAN+rVV10 is typically 20 to 40% too narrow, by our tests, and can be under half the real one."]}, "run_times": {"this_property": ["r²SCAN+rVV10 relaxation in a fixed cell, 7 runs (12 atoms, 108 k-points): from 12 s (1 step) to 25 s (4 steps) on 16 vCPUs (AMD EPYC), summing to 2.0 min.", "r²SCAN+rVV10 single point with band energies, 3 runs (12 atoms, 84 k-points, bands at 57 k-points): 11 to 14 s each on 16 vCPUs, summing to 38 s.", "Together these used 43 vCPU-minutes."]}}